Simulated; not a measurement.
{"formula": "ZrCo6Zn6", "space_group": "Immm", "property": "plasma frequency and Fermi velocity", "method": {"name": "r²SCAN", "program": "The DFT code and BoltzTraP2 26.3.1", "known_error": "In our tests on 28 metals, its plasma frequencies missed the measured ones by 13% in the median and were mostly too high, most of all in the magnets Fe and FeSn, at 1.7 and 2.6 times the measured."}, "notes": ["BoltzTraP2 interpolated the bands from 12189 irreducible k-points. The sums over the Fermi surface are at 300 K, without spin–orbit coupling. The plasma frequency is Drude's, unscreened. All electrons are taken to have one mean free path λ, which isn't calculated. Correlations that make electrons heavier are left out.", "These are the figures of the magnetic order that is given, and can change much with that order.", "The remaining notes are on the crystal's structure and ground state.", "r²SCAN puts the magnetic metals Cr, Fe and Co too low in energy beside many of their compounds, so one that has been made can seem unstable, most of all where that element is among its competing phases.", "r²SCAN can give a metal moments that are too large, or that the real one lacks, and can choose the wrong order."], "structure": {"cell": {"a": 4.816, "b": 8.381, "c": 8.453}, "sites": [["Zr", "2a", 0, 0, 0], ["Co", "4j", 0.5, 0, 0.2341], ["Co", "8k", 0.25, 0.25, 0.25], ["Zn", "4g", 0, 0.3473, 0], ["Zn", "4h", 0, 0.3053, 0.5], ["Zn", "4i", 0, 0, 0.3356]], "relaxed_in": "r²SCAN", "starting_structure": "a calculated one from the Alexandria database"}, "values": {"plasma_frequency_eV": 3.21, "rms_fermi_velocity_1e5_m_per_s": 3.71, "resistivity_times_mean_free_path_1e-16_ohm_m2": 19.6, "lowest_plasma_frequency_eV": 2.98, "highest_plasma_frequency_eV": 3.43, "resistivity_times_mean_free_path_along_best_axis_1e-16_ohm_m2": 18.2, "resistivity_times_mean_free_path_along_worst_axis_1e-16_ohm_m2": 22.6, "spin_polarisation_of_current_percent": 51}, "ground_state": {"method": "r²SCAN", "program": "dft", "energy_above_hull_meV_per_atom": 19, "magnetic_order": "ferromagnetic"}, "notes_on_the_results": {"notes": ["The plasma frequency is 3.43 eV along c, 3.21 along b and 2.98 along a, with a root mean square of 3.21.", "The resistivity times λ is 18.2 × 10⁻¹⁶ Ω m² along c, 18.6 along b and 22.6 along a, with a harmonic mean of 19.6.", "The mean plasma frequency is 2.79 eV for the majority spin and 1.59 eV for the minority spin, which add in squares. In these sums the two spins have 0.25 and 0.13 states per eV and atom, with root-mean-square velocities of 3.98 and 3.13 × 10⁵ m/s. With one relaxation time, the current's spin polarisation is 51%, in favour of the majority spin."]}, "run_times": {"this_property": ["r²SCAN single point with band energies, 47 runs (13 atoms, 600 k-points, spin-polarised): from 25 s (bands at 89 k-points) to 2.2 min (bands at 488 k-points) on 16 vCPUs (Intel Xeon), summing to 61 min.", "BoltzTraP2, band interpolation and Boltzmann transport, 4 runs (13 atoms, 15 bands): from 10 s (89 irreducible k-points) to 16 s (1,408 irreducible k-points) on 4 vCPUs (Intel Xeon), summing to 47 s.", "BoltzTraP2, band interpolation and Boltzmann transport, 2 runs (13 atoms, 15 bands): 57 s (4,508 irreducible k-points) and 8.5 min (12,189 irreducible k-points) on 32 vCPUs.", "Together these used 21 vCPU-hours."]}}